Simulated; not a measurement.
{"formula": "Ca2IrZnC", "space_group": "P4/mmm", "property": "relaxed structure and formation energy", "method": {"name": "r²SCAN", "program": "dft", "known_error": "On alloys and other crystals with few anions or none in our tests, it missed measured formation enthalpies by 0.05 eV per atom and volumes by 1.5% on average. Its competing phases and elements may have used any of our builds. Put on one zero, their energies agreed within 0.13 meV per atom in nine of ten, but about one magnetic run in fifty ended in another state."}, "notes": ["A learned potential took the relaxation's first steps, and DFT finished it. No distortion of lower symmetry was looked for, except any that an order of spins or orbitals brings, so the crystal may be unstable against one.", "The values with spin–orbit coupling rest on a further run, with no atom moved. All the others leave it out.", "The hull is built from a list of measured and predicted phases of these elements, in the same method. Most of those were relaxed by a learned potential and then loosely by DFT, which in a few left the potential's cell as it was.", "In our tests the cohesive energies of 22 transition metals missed by 0.4 eV per atom on average, and a compound carries its elements' errors in proportion.", "The states at the Fermi level are averaged over about 0.1 eV.", "Our list of phases has no other structure of this formula, so none was compared."], "structure": {"cell": {"a": 5.088, "c": 3.835}, "sites": [["Ca", "2e", 0, 0.5, 0.5], ["Ir", "1a", 0, 0, 0], ["Zn", "1c", 0.5, 0.5, 0], ["C", "1b", 0, 0, 0.5]], "relaxed_in": "r²SCAN", "before_relaxation": {"source": "a calculated one from the Alexandria database", "space_group": "P4/mmm", "cell": {"a": 5.122, "c": 3.866}, "sites": [["Ca", "2e", 0, 0.5, 0.5], ["Ir", "1a", 0, 0, 0], ["Zn", "1c", 0.5, 0.5, 0], ["C", "1b", 0, 0, 0.5]]}}, "values": {"formation_energy_eV_per_atom": -0.334, "energy_above_hull_meV_per_atom": 89, "cohesive_energy_eV_per_atom": 4.41, "band_gap_eV": 0.0, "states_at_fermi_level_per_eV_per_atom": 0.41, "unenhanced_sommerfeld_coefficient_mJ_per_K2_per_mol_of_atoms": 0.97, "density_g_per_cm3": 5.85, "volume_Å3_per_atom": 19.86, "magnetic_order": "none", "formation_energy_with_spin_orbit_eV_per_atom": -0.331, "band_gap_with_spin_orbit_eV": 0.0, "states_at_fermi_level_with_spin_orbit_per_eV_per_atom": 0.44, "dimensions_of_bonding": 3, "is_polar": false, "nearest_neighbours_Å": {"Ir–C": 1.92, "Ca–C": 2.54, "Ca–Zn": 3.19}, "neighbours": {"Ca": "2 C at 2.54 Å (180° apart), 4 Ir at 3.19 Å and 4 Zn at 3.19 Å", "Ir": "2 C at 1.92 Å (180° apart) and 8 Ca at 3.19 Å", "Zn": "8 Ca at 3.19 Å", "C": "2 Ir at 1.92 Å (180° apart) and 4 Ca at 2.54 Å [CIr₂Ca₄ octahedron]"}, "shortest_distances_of_other_pairs_Å": {"Ca–Ca": 3.6, "Ir–Zn": 3.6, "Ir–Ir": 3.83, "Zn–Zn": 3.83}, "lowest_mixture_of_other_formulas": [{"formula": "Ca4Ir3Zn3", "space_group": "Cm", "share_of_atoms": 0.667, "formation_energy_eV_per_atom": -0.494, "structure_is_from": "our own calculations"}, {"formula": "Ca2C3", "space_group": "C2/m", "share_of_atoms": 0.333, "formation_energy_eV_per_atom": -0.28, "structure_is_from": "our own calculations"}], "energy_above_that_mixture_meV_per_atom": 89}, "notes_on_the_results": {"notes": ["The formation energy is relative to fcc Ca, fcc Ir, hcp Zn and graphite.", "No lower state came from starting with parallel or opposed spins."]}, "run_times": {"relaxation_and_ground_state": ["The learned potential PET-MAD, first guess at the structure, which DFT may not use (5 atoms): 11 s on 4 vCPUs (AMD EPYC).", "r²SCAN single point, 12 runs: from 6 s (5 atoms, 320 k-points, light settings) to 31 s (10 atoms, 160 k-points, spin-polarised, light settings) on 4 vCPUs (Intel Xeon), summing to 2.9 min.", "r²SCAN relaxation (5 atoms, 350 k-points, 5 steps): 13 s on 4 vCPUs (Intel Xeon).", "r²SCAN single point with band energies (5 atoms, 432 k-points, bands at 213 k-points): 17 s on 4 vCPUs (Intel Xeon).", "r²SCAN single point with density of states (5 atoms, 250 k-points, 2,000-point k-mesh for the density of states): 18 s on 4 vCPUs (Intel Xeon).", "r²SCAN+SOC single point with density of states (5 atoms, 250 k-points, 2,000-point k-mesh for the density of states): 14 s on 16 vCPUs (AMD EPYC).", "Together these used 19 vCPU-minutes."]}}